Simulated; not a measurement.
{"formula": "La2Cu4AlSi3", "space_group": "P-4m2", "property": "optical response and colour of a metal", "method": {"name": "r²SCAN", "program": "dft", "known_error": "In our tests on 21 metals, its reflectance near 633 nm missed the measured one by 4 percentage points in the median, but by 19 to 28 in copper, TiN and AuAl₂, and in an earlier test by 38 in VN."}, "notes": ["The spectrum is that of independent particles, without local fields or spin–orbit coupling. The free electrons' damping isn't calculated, but taken as 0.1 eV. The transitions between bands are smeared by 0.1 eV, and their lifetimes, which would smooth peaks and dips, are left out.", "A reflectance is a flat surface's at normal incidence, and the colour is that of its mirror reflection in daylight. They and ε are means over polarisations. The film is free-standing and has that mean ε, and the sunlight is AM1.5G. The sphere is far smaller than the wavelength, and a value for a range is a mean over photon energy.", "r²SCAN puts the filled d bands of Cu too high, so any transitions from them begin too low, in a true metal by some tenths of an eV. r²SCAN misplaces the f levels of La, so the transitions from or to them are unreliable.", "The lowest plasmon is taken as the first energy at which ε₁ rises through zero with an ε₂ under 2, or under 5 if that zero is sharp. The strongest peak of energy loss can lie far higher. Over 8 eV ε₁ often grazes zero, so the plasmon can be many eV wide, and another zero could have counted. Its energy hasn't been tested against measurement."], "structure": {"cell": {"a": 4.136, "c": 10.12}, "sites": [["La", "2g", 0, 0.5, 0.2417], ["Cu", "1a", 0, 0, 0], ["Cu", "1b", 0.5, 0.5, 0], ["Cu", "2g", 0, 0.5, 0.6333], ["Al", "1c", 0.5, 0.5, 0.5], ["Si", "1d", 0, 0, 0.5], ["Si", "2g", 0, 0.5, 0.874]], "relaxed_in": "r²SCAN", "starting_structure": "a calculated one from the Alexandria database"}, "values": {"unscreened_plasma_energy_of_free_electrons_eV": 4.6, "least_unscreened_plasma_energy_over_polarisations_eV": 3.69, "polarisation_of_plasmon_and_onset": "across c", "lowest_plasmon_eV": 14.66, "interband_onset_eV": null, "reflectance_percent": {"450 nm": 48, "550 nm": 50, "633 nm": 47, "650 nm": 48}, "permittivity_at_633_nm": {"ε1": 3.0, "ε2": 16}, "interband_ε2": {"0.5 eV": 60, "0.75 eV": 27, "1 eV": 19, "1.25 eV": 14, "1.5 eV": 15, "2 eV": 16, "3 eV": 13, "5 eV": 9.3}, "colour_CIELAB": {"L*": 75, "a*": -2, "b*": 1, "C*": 2}, "sunlight_absorbed_by_an_opaque_piece_percent": 45, "daylight_through_a_10_nm_film_percent": 26, "width_of_hyperbolic_range_eV": 0.0, "absorption_of_a_small_sphere_in_water_um2_per_um3": {"400 to 700 nm": 15, "700 to 1350 nm": 7.7}, "mean_interband_ε2_from_800_to_2500_nm": 23}, "ground_state": {"method": "r²SCAN", "program": "dft", "energy_above_hull_meV_per_atom": 23, "magnetic_order": "none"}, "notes_on_the_results": {"notes": ["The free electrons' plasma energy is 4.60 eV (5.0 across c and 3.7 along c). The plasmon is given for light polarised across c, where the crystal conducts best. That polarisation's ε₁ first rises through zero at 1.37 eV, but with an ε₂ of 15 that is too damped to count as a plasmon. The lowest zero that is sharp, or has little loss, is the plasmon at 14.66 eV.", "Up to 8 eV, the mean ε₂ of the transitions between bands has a local peak of 18 at 2.2 eV. For light polarised across c, the ε₂ of the transitions between bands is already over 1 at 0.3 eV, the lowest energy that is looked at, so no onset is given. A clear window, in which it stays under 1 just above the plasmon, is looked for only where the plasmon lies under 5 eV.", "The absorption of a small sphere of it in water has no strong, clear peak between 0.5 and 5 eV, but rises to 53 μm² per μm³ by 5 eV. The sphere's plasmon needs ε₁ near −3.5 and a small ε₂.", "From 2.59 eV to 3.51 eV, ε₁ is negative for one polarisation and positive for another, and that is the widest of several such stretches. But to count as hyperbolic it has to be larger in size than ε₂ in both, and no such range is 0.05 eV wide. Within that stretch it comes nearest at 3.40 eV, where ε is −1.7 + 13i across c and 1.8 + 14i along c."]}, "run_times": {"this_property": ["r²SCAN single point with independent-particle optics (10 atoms, 384 k-points, 192-point k-mesh for the optics, 134 bands, k·p interpolation between the k-points): 81 s on 4 vCPUs (AMD EPYC)."]}}